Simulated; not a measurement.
{"property": "formation energy and charge levels of a defect in a 2D semiconductor or insulator", "host": "monolayer MoTe₂ (2H)", "formula": "MoTe2", "defect": "S on a site of Te", "symbol": "S_Te", "series": ["Atoms on a site of Te, in monolayer MoTe₂, with what is put in changing", "Monolayers with S on the site of an anion, with the host changing"], "method": "Plane-wave PAW DFT in our DFT code, on a free-standing monolayer that repeats only in its plane, with no symmetry and no vibrations. r²SCAN+rVV10 made 50 rough relaxations in a cell of 36 sites at one k-point, from different sites, remade bonds, random moves and net spins, and from the lowest neutral shapes among 120 relaxations in the learned potential PET-MAD and in another. r²SCAN+rVV10 relaxed the lowest few at each charge in the main cell of 108 sites at Γ, and HSE06, which has no dispersion here, relaxed the lowest few of those, and each charge's shape at the next. r²SCAN+rVV10 also tried HSE06's lowest. rev-vdW-DF2 relaxed only r²SCAN+rVV10's lowest, or failing that HSE06's. Each of these three functionals has its own lattice, which is held. Forces were brought under 0.025 eV/Å. The charges from −2 to +2 were tried. The screened hybrid is a single point on HSE06's structure. It is r²SCAN with a share of exact exchange that follows the sheet's calculated screening, from 5% at short range to 100% at long range. Spin–orbit coupling is only in the values that name it, which are single points with any moment along the normal. Each listed charge's lowest state in the main cell was tested by our DFT code's search for lower electronic states. A charged cell is corrected to a lone defect by our own form of the dielectric-slab correction (after Komsa and others, Phys. Rev. X 4, 031044), with r²SCAN+rVV10's static polarisabilities and the far atoms' potentials. The large cell has 243 sites.", "lab_check_and_known_error": "This kind missed its lab check for levels, sites and ionisation energies, and passed it for the type of doping. The levels were measured by tunnelling in Mo and W dichalcogenides on substrates, while these sheets are free, and are themselves uncertain by 0.1 to 0.35 eV. With spin–orbit shifts added, HSE06's one-electron levels missed 21 measured depths by 0.30 eV on average (14% of the gap, against a mark of 10%), mostly by being shallower, and ordered 87% of clearly different pairs rightly. Its charge transition levels missed 12 by 0.29 eV (15%), the screened hybrid's by 0.27 (14%), and both ordered only 55% rightly. HSE06 had the measured type of doping in 24 of 26 cases, and the site, shape or spin in 10 of 14, some of them measured on thicker crystals, and two hosts' ionisation energies missed by 3% on average. Before doubtful measurements were set aside those were 25 of 29, 10 of 15 and, for three hosts, 6%. No formation energy was checked against a measurement. In r²SCAN+rVV10, and mostly in Mo and W dichalcogenides, a cell about twice as large moved formation energies and levels by 0.02 eV on average (under 1% of the mean energy or gap), though a shallow carrier's can move by 0.2. In that functional VASP repeated 49 formation energies to 0.02 eV on average (0.7% of their mean size), and 99 levels to under 0.01 eV (0.3% of the gap). In 59 cases from across this kind, a search with three times the starts found an HSE06 state that was over 0.1 eV lower (4% of a typical gap) at 10 of 195 charges, by up to 0.85 eV, though at none in a Mo or W dichalcogenide.", "definitions": "A defect counts as named while its guests stay near their sites and no other atom leaves its own by most of a bond. Other defects of the same atoms, such as swaps, weren't searched in full. Charge transition levels are thermodynamic, between the lowest shapes and spins found at each charge, and include the weakly screened energy of charging a sheet in vacuum. Of the band gaps, only the screened hybrid's and G₀W₀'s have that energy too, so a level just beyond another method's edge (a negative depth) can be inside a free sheet's gap. The screened hybrid's depths can be a few tenths of an eV too large, as its gap is mostly wider than G₀W₀'s and lacks spin–orbit coupling. A substrate or a dielectric would narrow the gap, and make donors and acceptors shallower. A carrier spreads over the cell if its mean weight on the outer half of the atoms is over 60% of that on all. A charge that is only such a carrier isn't counted, and a method that doesn't hold a charge has no value for its levels. A defect that is positive at mid-gap acts as a donor, and one that is negative as an acceptor, while a neutral one may still be a deep trap. There two charges are given where a level lies within 0.1 eV, and a neutral defect's spread carrier counts as given up. The screening length is 2π times the in-plane polarisability. One-electron levels are Kohn–Sham eigenvalues above that method's valence band, aligned by the far atoms with no charge correction. They're among the ten bands on either side of the last filled one, less those that spread over the cell. Without spin or spin–orbit coupling each holds two electrons. HSE06's solid reservoirs have r²SCAN+rVV10's cells, which are scaled to its own minimum unless they hold layers, chains or molecules. In a limit that is rich in one of the host's elements, the monolayer sets the other's, and no further compound is considered. A method in which the monolayer is unstable against its elements has no such limits. Heights count from the bent sheet, and nearest atoms are in Å from the defect's middle, with z along the normal. Moments are Hirshfeld's. A small v is a vacancy.", "notes": ["At the charge +2, r²SCAN+rVV10 didn't hold a further hole at the defect.", "At the charge +1, r²SCAN+rVV10 didn't hold a further hole at the defect.", "At the charge -1, r²SCAN+rVV10 didn't hold a further electron at the defect.", "At the charge -2, r²SCAN+rVV10 didn't hold a further electron at the defect."], "host_values": {"lattice_constants_Å": {"HSE06": [3.512], "r²SCAN+rVV10": [3.54], "rev-vdW-DF2": [3.538]}, "bonds_in_HSE06_Å": {"Mo–Te": [2.7]}, "band_gap_eV": {"HSE06": 1.57, "screened hybrid": 1.9, "r²SCAN+rVV10": 1.17, "rev-vdW-DF2": 1.11, "r²SCAN+rVV10 with spin–orbit coupling": 1.04, "G₀W₀ from r²SCAN, on HSE06's structure": 1.67}, "valence_band_from_the_vacuum_eV": {"HSE06": -5.22, "screened hybrid": -5.4, "r²SCAN+rVV10": -5.08, "rev-vdW-DF2": -5.08, "r²SCAN+rVV10 with spin–orbit coupling": -4.95}, "static_screening_length_in_r²SCAN+rVV10_Å": 67.6, "carriers_trapped_by_the_perfect_sheet": {"about": "In the same cells and methods, the sheet with no defect was searched for a pair of holes or of electrons that traps itself, from joined atoms and broken bonds, and in HSE06 for a single carrier, from a few distortions. A positive depth means that they are lower trapped than in the band, and a negative one that the state is metastable. No barrier to trapping was calculated, and none of this was checked against a measurement.", "states": [{"carriers": "an electron", "structure_in_HSE06": "No bond is made or broken. The largest moment is 0.78 μB, on Mo.", "transition": "(0/-1)", "below_the_conduction_band_eV": {"HSE06": -0.06, "screened hybrid": 0.02}}, {"carriers": "two electrons", "structure_in_HSE06": "No bond is made or broken. The largest moment is 0.80 μB, on Mo.", "transition": "(0/-2)", "below_the_conduction_band_eV": {"HSE06": -0.33, "screened hybrid": -0.24}}]}, "formation_energy_eV_per_formula_unit": {"HSE06": -1.0, "r²SCAN+rVV10": -0.66, "rev-vdW-DF2": -0.53}}, "formation_energy_when_neutral_eV": {"from α-S and solid Te (P3_121)": {"HSE06": -0.84, "r²SCAN+rVV10": -0.94, "rev-vdW-DF2": -0.98, "r²SCAN+rVV10 in the large cell": -0.95}, "on the two limits": "They are lower bounds, since a guest's own compounds with the host's elements may form first, which can raise them by several eV.", "Mo-rich, with S from α-S": {"HSE06": -1.34, "r²SCAN+rVV10": -1.28, "rev-vdW-DF2": -1.24}, "Te-rich, with S from α-S": {"HSE06": -0.84, "r²SCAN+rVV10": -0.94, "rev-vdW-DF2": -0.98}}, "charge_with_the_Fermi_level_at_mid_gap": {"HSE06": "0", "screened hybrid": "0", "r²SCAN+rVV10": "0", "rev-vdW-DF2": "0"}, "charges_stable_within_the_gap": {"HSE06": [0], "screened hybrid": [0]}, "charge_transition_levels": [], "agreement_of_the_methods": "HSE06, r²SCAN+rVV10 and rev-vdW-DF2 agree on the sign of the formation energy from the elements, and span 0.14 eV, or 14% of the largest. HSE06, screened hybrid, r²SCAN+rVV10 and rev-vdW-DF2 agree on its charge at mid-gap.", "states": [{"charge": 0, "method": "HSE06", "net_spin_μB": 0, "structure": "One S lies 0.40 Å inwards from a site of Te, with 3 Mo at 2.39 Å.", "Bader_charges_e": ["S -0.81"], "one_electron_levels_in_the_gap_eV": {"HSE06": [], "r²SCAN+rVV10 with spin–orbit coupling": []}, "nearest_atoms": ["S 0.00 0.00 1.33", "Mo 0.00 -1.93 -0.09", "Mo -1.67 0.97 -0.08", "Mo 1.67 0.97 -0.08", "Te 0.00 0.00 -1.98", "Te 1.72 -2.98 1.73", "Te -1.73 2.98 1.73", "Te 1.73 2.98 1.73", "Te -1.72 -2.98 1.73", "Te -3.44 0.01 1.73", "Te 3.44 0.01 1.73"]}], "run_times": ["r²SCAN+rVV10 single point in our DFT code (36 atoms): 14 s on 4 vCPUs (AMD EPYC).", "r²SCAN+rVV10 rough relaxations of the search, up to eight in turn, in our DFT code, 13 runs (36 atoms): 47 to 907 s each on 4 vCPUs (AMD EPYC, Intel Xeon).", "relaxations with a learned potential, and not DFT (36 atoms): 9 s on one shared H100.", "relaxations with the learned potential PET-MAD, and not DFT (36 atoms): 56 s on 16 vCPUs (Intel Xeon).", "r²SCAN+rVV10 single point in our DFT code, 3 runs (108 atoms): 43 to 50 s each on 16 vCPUs (AMD EPYC).", "r²SCAN+rVV10 relaxation in our DFT code, 5 runs (108 atoms): 54 to 268 s each on 16 vCPUs (AMD EPYC, Intel Xeon).", "HSE06 single point in our DFT code (108 atoms): 14 s on one H100.", "HSE06 relaxation in our DFT code (108 atoms): 13 s on one H200.", "HSE06 search for a lower electronic state in our DFT code (108 atoms): 59 s on one H200.", "r²SCAN+rVV10 search for a lower electronic state in our DFT code (108 atoms): 402 s on 16 vCPUs (AMD EPYC).", "screened hybrid single point in our DFT code (108 atoms): 31 s on one H200.", "screened hybrid single point with a search for a lower electronic state in our DFT code (108 atoms): 53 s on one H100.", "rev-vdW-DF2 single point in our DFT code (108 atoms): 26 s on 16 vCPUs (AMD EPYC).", "rev-vdW-DF2 relaxation with a search for a lower electronic state in our DFT code (108 atoms): 59 s on 16 vCPUs (AMD EPYC).", "r²SCAN+rVV10 spin–orbit single point in our DFT code (108 atoms): 15 s on one H200.", "r²SCAN+rVV10 spin–orbit single point with a search for a lower electronic state in our DFT code (108 atoms): 29 s on one H100.", "r²SCAN+rVV10 single point in our DFT code (243 atoms): 141 s on 32 vCPUs (AMD EPYC).", "r²SCAN+rVV10 relaxation in our DFT code (243 atoms): 17 s on one H200."]}